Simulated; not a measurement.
{"formula": "C18H18N4O6", "space_group": "P1", "property": "relaxed structure and formation energy", "method": {"name": "r²SCAN+rVV10", "program": "dft", "known_error": "On molecular and organic crystals with hydrogen in our tests, none with a Hubbard U, it put 14 formation energies 0.1 eV per atom below their measured enthalpies, and made volumes 5% too small, on average. Its competing phases and elements may have used any of our builds. Put on one zero, their energies agreed within 0.13 meV per atom in nine of ten, but about one magnetic run in fifty ended in another state."}, "notes": ["The hull is built from a list of measured and predicted phases of these elements, in the same method. Most of those were relaxed by a learned potential and then loosely by DFT, which in a few left the potential's cell as it was.", "The formation energy leaves out zero-point energy, which matters with so much hydrogen, and in our tests those of compounds rich in N–H bonds lay 0.06 to 0.19 eV per atom below their measured enthalpies.", "The cohesive energy is relative to free atoms, and not to free molecules.", "An organic compound can lie far above the hull and still keep, since its bonds change only over high barriers.", "The groups are judged by their atoms' distances, and leave out bonds to metals.", "A label such as C1 counts that element's sites, in the structure's order.", "The formation energy is relative to graphite, H₂ molecules, O₂ molecules and N₂ molecules.", "Our list of phases has no other structure of this formula, so none was compared."], "caution": "Some of these results are doubtful; see the notes after them.", "structure": {"cell": {"a": 4.641, "b": 5.562, "c": 16.403, "alpha": 89.93, "beta": 91.28, "gamma": 98.35}, "sites": [["C", "1a", 0, 0, 0], ["C", "1a", 0.0161, 0.9267, 0.6021], ["C", "1a", 0.0297, 0.8234, 0.303], ["C", "1a", 0.0783, 0.7577, 0.0324], ["C", "1a", 0.1709, 0.5191, 0.4282], ["C", "1a", 0.1843, 0.962, 0.7652], ["C", "1a", 0.2054, 0.7776, 0.6332], ["C", "1a", 0.198, 0.6193, 0.9632], ["C", "1a", 0.2541, 0.9025, 0.3587], ["C", "1a", 0.2901, 0.7963, 0.7151], ["C", "1a", 0.3265, 0.7515, 0.4211], ["C", "1a", 0.3422, 0.613, 0.1459], ["C", "1a", 0.6299, 0.4917, 0.2527], ["C", "1a", 0.8743, 0.5909, 0.3098], ["C", "1a", 0.8947, 0.2829, 0.7953], ["C", "1a", 0.9099, 0.0918, 0.653], ["C", "1a", 0.9458, 0.4405, 0.373], ["C", "1a", 0.9908, 0.1153, 0.7362], ["H", "1a", 0.2026, 0.1207, 0.9867], ["H", "1a", 0.2284, 0.3973, 0.4755], ["H", "1a", 0.2484, 0.9751, 0.8291], ["H", "1a", 0.2888, 0.648, 0.5943], ["H", "1a", 0.373, 0.0839, 0.3531], ["H", "1a", 0.4374, 0.6798, 0.7401], ["H", "1a", 0.4639, 0.9336, 0.0903], ["H", "1a", 0.4291, 0.4415, 0.2861], ["H", "1a", 0.5048, 0.8142, 0.4632], ["H", "1a", 0.6796, 0.3297, 0.2212], ["H", "1a", 0.6695, 0.317, 0.7956], ["H", "1a", 0.779, 0.5201, 0.9162], ["H", "1a", 0.8266, 0.2587, 0.3789], ["H", "1a", 0.8747, 0.964, 0.9431], ["H", "1a", 0.8798, 0.6505, 0.0545], ["H", "1a", 0.9571, 0.2204, 0.0906], ["H", "1a", 0.9517, 0.9188, 0.5382], ["H", "1a", 0.9779, 0.9421, 0.254], ["O", "1a", 0.1911, 0.4127, 0.1483], ["O", "1a", 0.4597, 0.6119, 0.9579], ["O", "1a", 0.5814, 0.6724, 0.1933], ["O", "1a", 0.611, 0.388, 0.6593], ["O", "1a", 0.6656, 0.228, 0.5418], ["O", "1a", 0.8281, 0.1116, 0.0541], ["N", "1a", 0.0874, 0.3758, 0.8481], ["N", "1a", 0.2905, 0.8003, 0.0981], ["N", "1a", 0.7162, 0.2458, 0.6154], ["N", "1a", 0.9967, 0.512, 0.9081]], "relaxed_in": "r²SCAN+rVV10", "before_relaxation": {"source": "a measured one from the Crystallography Open Database", "space_group": "P1", "cell": {"a": 4.667, "b": 5.7, "c": 16.645, "alpha": 90.46, "beta": 92.09, "gamma": 97.32}, "sites": [["C", "1a", 0, 0, 0], ["C", "1a", 0.0004, 0.9436, 0.6045], ["C", "1a", 0.015, 0.8261, 0.3027], ["C", "1a", 0.0769, 0.7599, 0.0301], ["C", "1a", 0.159, 0.541, 0.4266], ["C", "1a", 0.164, 0.9649, 0.7663], ["C", "1a", 0.186, 0.7944, 0.6355], ["C", "1a", 0.1969, 0.6244, 0.9608], ["C", "1a", 0.236, 0.9061, 0.3566], ["C", "1a", 0.272, 0.8073, 0.7161], ["C", "1a", 0.309, 0.7641, 0.4185], ["C", "1a", 0.3368, 0.6184, 0.1445], ["C", "1a", 0.625, 0.5024, 0.2504], ["C", "1a", 0.8666, 0.6023, 0.3088], ["C", "1a", 0.88, 0.287, 0.7977], ["C", "1a", 0.8991, 0.103, 0.6566], ["C", "1a", 0.937, 0.4612, 0.3713], ["C", "1a", 0.9769, 0.1222, 0.7379], ["H", "1a", 0.1802, 0.1071, 0.9919], ["H", "1a", 0.2074, 0.4429, 0.4696], ["H", "1a", 0.218, 0.9673, 0.8219], ["H", "1a", 0.2565, 0.6821, 0.6013], ["H", "1a", 0.3389, 0.0597, 0.3511], ["H", "1a", 0.4043, 0.7074, 0.7367], ["H", "1a", 0.434, 0.9103, 0.0865], ["H", "1a", 0.4471, 0.4545, 0.2799], ["H", "1a", 0.4627, 0.8194, 0.4557], ["H", "1a", 0.6789, 0.3607, 0.2228], ["H", "1a", 0.6852, 0.3191, 0.7994], ["H", "1a", 0.809, 0.5063, 0.9225], ["H", "1a", 0.8323, 0.3082, 0.3768], ["H", "1a", 0.8938, 0.976, 0.9474], ["H", "1a", 0.8995, 0.6643, 0.05], ["H", "1a", 0.928, 0.1623, 0.0955], ["H", "1a", 0.9433, 0.9375, 0.5491], ["H", "1a", 0.9637, 0.9263, 0.2606], ["O", "1a", 0.1875, 0.4269, 0.1449], ["O", "1a", 0.4525, 0.621, 0.954], ["O", "1a", 0.5727, 0.6775, 0.1922], ["O", "1a", 0.6015, 0.4002, 0.6629], ["O", "1a", 0.6509, 0.2458, 0.5463], ["O", "1a", 0.8262, 0.1098, 0.0548], ["N", "1a", 0.0815, 0.3835, 0.8474], ["N", "1a", 0.2892, 0.8002, 0.0945], ["N", "1a", 0.7026, 0.2605, 0.6188], ["N", "1a", 0.9896, 0.5203, 0.908]]}}, "values": {"formation_energy_eV_per_atom": -0.205, "energy_above_hull_meV_per_atom": 301, "cohesive_energy_eV_per_atom": 4.92, "band_gap_eV": 1.74, "gap_is_direct": true, "least_direct_gap_eV": 1.74, "density_g_per_cm3": 1.53, "volume_Å3_per_atom": 9.1, "magnetic_order": "none", "covalent_groups_of_non_metals_per_formula_unit": {"C18H18N4O6": 1}, "dimensions_of_bonding": 0, "is_polar": true, "nearest_neighbours_Å": {"H–O": 0.98, "H–N": 1.02, "C–H": 1.08, "C–O": 1.23, "O–N": 1.23, "C–N": 1.28, "C–C": 1.38}, "neighbours": {"C1 and C13": "2 H at 1.09 to 1.10 Å (108° apart), 1 O at 1.41 to 1.44 Å and 1 C at 1.50 to 1.54 Å (O–C–C 110 to 113°)", "C2, C3, C5, C6, C7, C9, C10, C11 and C17": "1 H at 1.08 Å and 2 C at 1.38 to 1.40 Å (C–C–C 119 to 122°)", "C4": "1 H at 1.09 Å, 1 N at 1.44 Å and 2 C at 1.53 and 1.54 Å", "C8": "1 O at 1.23 Å, 1 N at 1.36 Å (O–C–N 123°) and 1 C at 1.53 Å", "C12": "2 O at 1.23 and 1.34 Å and 1 N at 1.35 Å", "C14 and C18": "3 C at 1.39 to 1.50 Å", "C15": "1 H at 1.09 Å, 1 N at 1.28 Å and 1 C at 1.47 Å (N–C–C 116°)", "C16": "2 C at 1.39 and 1.41 Å and 1 N at 1.46 Å", "H1, H2, H3, H4, H5, H6, H8, H9, H10, H11, H13, H14, H15, H17 and H18": "1 C at 1.08 to 1.10 Å", "H7 and H12": "1 N at 1.02 to 1.03 Å, facing 1 O at 1.79 to 1.94 Å (N–H···O 159 to 163°)", "H16": "1 O at 0.98 Å, facing 1 O at 1.68 Å (O–H···O 176°)", "O1 and O2": "1 C at 1.23 Å", "O3": "2 C at 1.34 and 1.44 Å (114° apart)", "O4 and O5": "1 N at 1.23 Å", "O6": "1 H at 0.98 Å and 1 C at 1.41 Å", "N1": "1 C at 1.28 Å and 1 N at 1.35 Å (C–N–N 117°)", "N2": "1 H at 1.02 Å and 2 C at 1.35 and 1.44 Å (C–N–C 119°)", "N3": "2 O at 1.23 Å (123° apart) and 1 C at 1.46 Å", "N4": "1 H at 1.03 Å, 1 N at 1.35 Å and 1 C at 1.36 Å (N–N–C 118°)"}, "lowest_mixture_of_other_formulas": [{"formula": "(NH4)2CO3·H2O", "space_group": "Pnma", "share_of_atoms": 0.37, "formation_energy_eV_per_atom": -0.855, "structure_is_from": "OQMD"}, {"formula": "C", "share_of_atoms": 0.359}, {"formula": "NH3·H2O", "space_group": "Pbca", "share_of_atoms": 0.152, "formation_energy_eV_per_atom": -0.675}, {"formula": "NH4CH2O2N", "space_group": "Ibam", "share_of_atoms": 0.12, "formation_energy_eV_per_atom": -0.731, "structure_is_from": "the Materials Project"}], "energy_above_that_mixture_meV_per_atom": 301}, "measured": ["Measured at 120 K: a = 4.667 Å, b = 5.700 Å, c = 16.645 Å, α = 90.46°, β = 92.09° and γ = 97.32° (Acta Crystallographica E, 2010; COD 2227150). The relaxed volume is 4.6% smaller. In the measured cell, the relaxed fractional coordinates put every atom but H within 0.10 Å of its measured place, and every H within 0.40 Å. A measured place of H is often rough, above all where it was found with X-rays, which hardly see H and put it too near the atom that it is bonded to.", "Measured: volume 9.54 Å³/atom (120 K, diffraction)."], "notes_on_the_results": {"notes": ["DFT reaches this structure both by itself and after a learned potential has taken the relaxation's first steps. No distortion of lower symmetry was looked for, except any that an order of spins or orbitals brings, so the crystal may be unstable against one.", "The strongest bonds, judged by their lengths, form separate C₁₈H₁₈O₆N₄ groups, and the shortest contact between those is H–O at 1.68 Å. Between atoms other than H it is O–O at 2.66 Å.", "No moments survive from a start with parallel spins.", "The band gap is direct, at the zone-boundary point k = (0.5, −0.5, 0). Here k is in the reciprocal axes of the conventional cell.", "In our tests on crystals of molecules, so narrow a gap in r²SCAN+rVV10 was typically 25 to 40% narrower than HSE06's, which may itself be too narrow."]}, "run_times": {"relaxation_and_ground_state": ["The learned potential PET-MAD, first guess at the structure, which DFT may not use (46 atoms): 42 s on 4 vCPUs (AMD EPYC).", "r²SCAN+rVV10 single point, 2 runs (46 atoms, 24 k-points, spin-polarised): 13 to 16 s each on 16 vCPUs (AMD EPYC).", "r²SCAN+rVV10 relaxation, 4 runs (46 atoms): from 20 s (16 k-points, 7 steps) to 41 s (24 k-points, 13 steps) on 16 vCPUs (AMD EPYC), summing to 1.9 min.", "r²SCAN+rVV10 single point with band energies, 2 runs (46 atoms, 24 k-points): 14 s (bands at 23 k-points) and 20 s (bands at 68 k-points) on 16 vCPUs (AMD EPYC).", "Together these used 51 vCPU-minutes."]}}